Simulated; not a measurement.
{"formula": "BaZnAs", "space_group": "C2/m", "property": "orbital make-up of the electronic states", "method": {"name": "r²SCAN+rVV10, with Löwdin's projections of the states", "program": "our DFT code", "known_error": "In our tests on 61 crystals, our DFT code and VASP agreed within 0.05 eV on a centre and 1 point on a share nine times in ten, but another choice of orbitals often changes a share by 10 to 60% of itself, and typically moves a centre by 0.1 eV, or by 0.3 for an early metal's d and 0.7 for a metal's p."}, "notes": ["Our DFT code projects the states on free atoms' orbitals, made orthogonal by Löwdin's method, and our own script averages over energy, so counts and shares are approximate.", "A shell's centre is the mean energy of the middle 80% of its filled states, over all its element's atoms, and its marks are the means around their 10% and 90% points. Its count includes its share of the bonds, so a formally empty shell has one too.", "In our tests against measurement (in arXiv:1505.05245 and arXiv:2007.11150), r²SCAN put the d states of Zn and Cd 1.6 to 3.2 eV too high.", "Energies are from the Fermi level, and states are counted down to −17 eV. A shell may have gaps between its marks, so its centre is a mean and needn't be a level. Weight in a distant band can pull a mark far out, and the centre too.", "Densities of states are of both spins, and are converged to about 5%, except beside narrow peaks and in dips. Those at the Fermi level are averaged over about 0.1 eV, so beside a steep edge they take in its tail.", "The rest of the states lies in shells that aren't named, such as most elements' outer s, or in no orbital, as between the atoms. Most metals' empty p shells aren't projected on, so their neighbours' counts and shares take in part of that weight.", "The empty d shell of Ba is projected on for the shares, and not for the counts.", "The d shell of Ba is wide enough to take in part of the neighbours' states, so its weight at the Fermi level can be too high.", "These states are calculated without spin–orbit coupling, which would split Ba 5p."], "caution": "The crystal's structure or ground state is in some doubt; see the notes after the results.", "structure": {"cell": {"a": 11.784, "b": 4.312, "c": 6.832, "beta": 92.31}, "sites": [["Ba", "4i", 0.1364, 0, 0.266], ["Zn", "4i", 0.4186, 0, 0.1184], ["As", "4i", 0.1562, 0, 0.7551]], "relaxed_in": "r²SCAN+rVV10", "starting_structure": "a calculated one from the Alexandria database"}, "values": {"filled_shells": {"Ba 5p": {"electrons_per_atom": 6.0, "centre_eV": -13.93, "lower_mark_eV": -14.2, "upper_mark_eV": -13.3}, "Zn 3d": {"electrons_per_atom": 10.0, "centre_eV": -7.68, "lower_mark_eV": -7.9, "upper_mark_eV": -7.4}, "As 4s": {"electrons_per_atom": 1.8, "centre_eV": -10.6, "lower_mark_eV": -11.8, "upper_mark_eV": -7.6}, "As 4p": {"electrons_per_atom": 4.8, "centre_eV": -2.34, "lower_mark_eV": -5.0, "upper_mark_eV": -1.2}}, "states_at_the_fermi_level_per_eV_per_atom": 0.059, "mean_states_per_eV_per_atom_in_ranges_from_the_fermi_level": {"−1.5 to 0 eV": 0.28, "−0.3 to 0 eV": 0.041, "0 to 0.3 eV": 0.42, "0 to 1.5 eV": 0.37}, "shares_at_the_fermi_level_percent": {"Ba 5d": 51, "As 4p": 18, "As 4s": 3, "Zn 3d": 1, "the rest": 28}, "states_at_the_fermi_level_per_eV_per_atom_of_its_element": {"Ba 5d": 0.09, "Zn 3d": 0.001, "As 4s": 0.005, "As 4p": 0.031}}, "ground_state": {"method": "r²SCAN+rVV10", "program": "our DFT code", "energy_above_hull_meV_per_atom": 107, "magnetic_order": "none"}, "notes_on_the_results": {"notes": ["Within 1.5 eV of the Fermi level the density of states, per eV and atom and averaged over about 0.1 eV, is highest (0.89) at the lower end of that range. Within 1.5 eV of the Fermi level it is lowest (0.034) at −0.10 eV.", "The remaining notes are on the crystal's structure and ground state.", "The ground state's bands, in r²SCAN+rVV10, touch or overlap only slightly, and that functional can close a real gap."]}, "run_times": {"this_property": ["Our DFT code, r²SCAN+rVV10 single point with density of states, 2 runs (6 atoms, 405 k-points, 2,560-point k-mesh for the density of states): 41 to 42 s each on 16 vCPUs (AMD EPYC).", "Of these, the runs added for the analysis of the shells (methods run: r²SCAN+rVV10) used 11 vCPU-minutes.", "Of these, the runs added for the analysis of the Fermi level (methods run: r²SCAN+rVV10) used 11 vCPU-minutes.", "A calculation may also rest on runs that weren't added for it."]}}